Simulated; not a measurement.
{"film": "amorphous In–Sn oxide (In:Sn = 5:1)", "atoms_in_a_cell": {"In": 50, "Sn": 10, "O": 95}, "method": "Plane-wave PAW calculations in our DFT code, on periodic amorphous cells of 52 to 72 metal atoms, which a learned potential quenched and r²SCAN relaxed. The other methods are single points there, and the nuclei are at rest. DD-PBE0 has 1/ε∞ of exact exchange, and HISS is a double range-separated hybrid. DD-RSH-CAM has Thomas and Fermi's range here, counting any filled outer d shells, which isn't fitted to ε(q) as the published method's is. In the gaps that share is 0.242 and that range 1.28 Å⁻¹, while for ε∞ DD-PBE0's share is 1.11 over r²SCAN's ε∞ of the cell. The structures are from the one k-point (¼, ¼, ¼), and the levels and masses from a 2×2×2 mesh that includes Γ. Permittivities are by perturbation theory, with the field on a shifted 2×2×2 mesh in r²SCAN, and at that one k-point in DD-PBE0, which lowered a hybrid's ε∞ by 1% in a cell of InGaZnO₄. The middle of the smooth cutoff is at 540 eV, or 510 in the hybrids and 570 in TASK, and the ageing's trials were at 330.", "film's_making": "The film is modelled by 6 cubic and periodic cells of 155 atoms, with no surface and no hydrogen of their own. They're fully oxidised (In at +3, Sn at +4), so no cation dopes them, and they have no carriers. A learned potential cooled each from a melt, at 30 K/ps from 1,900 to 700 K, at no pressure. Its cations began mixed at random, and cells so small can't show whether they would separate. 3 more of this film's cells were dropped for beginning to crystallise. r²SCAN relaxed the cells to zero pressure, though a cube keeps a shear stress, mostly of 1 to 2 GPa, and aged them: it put a vacancy (neutral, and +2) or a proton at each O, or a hydride beside each metal atom, relaxed, undid that and relaxed again, and kept forms that were over 0.04 eV lower with no O–O or metal–metal bond. A wider search can still find lower ones. A sputtered or ALD film isn't made so, and its structure may differ.", "definitions": "The gap is from the highest filled level to the lowest empty one. The former is a localised tail state, so it isn't a Tauc gap. An edge's zero is the electrostatic potential within 0.5 Å of the O nuclei, less the free atom's, as a mean. It depends on the PAW datasets, so only changes between films in one method mean anything. Those aren't band offsets, since the zero moves with O's neighbours, as a core level does. The mass is the mean of three at the conduction band's minimum, with no carriers. The ions' part is harmonic and at fixed strain, and one soft mode can raise it greatly, so a film's is its cells' median. A metal atom is bonded to each O within 2.65 Å for In and 2.6 Å for Sn. The number of atoms that a state is spread over is the inverse of the sum of their shares' squares. Bragg strength is the mean of the three largest |⟨exp(ik·r)⟩|², and crystal-like atoms are counted by Steinhardt's q₆, each for the more ordered of the cations and the anions. A cell that passed 0.35 or 25% was dropped.", "known_errors": "The following tests are of the same methods in amorphous In–Ga–Zn oxides, and not in this film. In one cell of InGaZnO₄, Γ alone gave gaps within 0.05 eV (1.1%) of this mesh's in r²SCAN, TASK, HSE06, PBE0, DD-RSH-CAM and G₀W₀, and finer meshes raised r²SCAN's ε∞ by 0.4%. G₀W₀'s gap there, at Γ, was 21% wider from HSE06 than from r²SCAN. Before any ageing, eight cells of InGaZnO₄ that were three times as large had mean gaps at Γ 11 ± 4% narrower in r²SCAN and 7 ± 2% in HSE06 than eight of 168 atoms (with standard errors). So the gap isn't converged in size, probably since a larger cell holds a deeper tail state. In r²SCAN those cells were 1.3 ± 0.8% denser, and their mean bonds 0.1 to 0.2% longer. For ten cells drawn at random across the films, r²SCAN in VASP (at 600 eV, with its own PAW datasets) gave gaps at Γ 1.2 to 2.7% narrower than our DFT code's, and pressures of 0.8 to 1.1 GPa, which our DFT code's stiffnesses turn into 0.8 to 1.2% more volume. With harder datasets, at 750 eV and Γ alone, one of them had −0.6 GPa.", "lab_check": "Measured amorphous oxides with Sn, Si or Mg were compared with the nearest of our films, or with a mean of two. Films with W, Al, Hf or any other added cation weren't checked, nor were any masses, edges or permittivities. Four densities, of In–Si and In–Sn oxides, were 7.2% off in r²SCAN (root mean square), and their changes by 60% of the measured ones, which misses our bars of 5 and 50%. In–Si's three were 5 to 9% too high and In–Sn's 4% too low, but they were measured in different ways. With no bar set, ours were 16 and 21% denser than an ALD Sn–Zn oxide and SnO₂ from solution. The peaks of nine In–O, Sn–O and Zn–O bond lengths were 0.8% off (root mean square), within our bar of 2%. Against six measured gaps of oxides with Sn or Mg, HSE06's were 17 to 45% too narrow (31% on average), which misses our bar of 15%, r²SCAN's 63% and TASK's 36%, while DD-RSH-CAM's were on average 18% too wide. HISS's and DD-PBE0's were 12 and 15% off, either way (root mean squares). No method gave the changes from film to film better than guessing none, though the papers' ways of reading a gap differ by about as much as their films do. A measured gap is an extrapolated onset, which leaves out the tail states that set these.", "cell": 5, "structure_in_r²SCAN": {"cube's_side_Å": 12.6613, "positions_Å": ["In 8.423 3.208 10.797", "In 9.920 3.222 7.631", "In 6.734 0.281 9.003", "In 10.514 0.287 3.926", "In 11.072 9.870 8.754", "In 12.629 8.504 0.150", "In 2.820 2.458 9.124", "In 10.161 3.802 3.709", "In 7.023 8.039 0.613", "In 5.317 2.523 11.799", "In 4.050 12.243 11.185", "In 1.216 1.418 11.723", "In 7.154 4.756 1.341", "In 3.805 8.899 11.955", "In 9.181 2.180 0.825", "In 1.125 10.673 9.845", "In 3.254 12.284 7.342", "In 0.243 1.906 2.508", "In 3.978 2.693 6.166", "In 11.469 12.442 0.504", "In 1.762 11.198 0.783", "In 12.168 6.940 10.070", "In 8.828 7.105 3.408", "In 4.299 5.763 0.297", "In 0.063 0.784 8.387", "In 6.109 1.019 2.221", "In 10.100 0.233 10.342", "In 3.068 9.463 5.267", "In 0.929 7.999 6.960", "In 5.516 7.435 3.554", "In 9.620 9.538 12.114", "In 5.913 12.011 5.135", "In 5.594 4.357 3.979", "In 3.099 6.046 9.446", "In 11.542 9.880 2.918", "In 2.908 12.580 4.014", "In 0.491 4.606 7.944", "In 3.485 2.937 2.196", "In 7.611 12.172 12.421", "In 10.350 6.022 0.248", "In 11.663 3.321 10.786", "In 9.053 11.705 6.835", "In 2.116 7.739 2.363", "In 6.088 6.686 10.247", "In 4.761 6.540 6.710", "In 10.393 8.290 6.205", "In 8.133 5.379 5.967", "In 0.483 2.226 5.716", "In 12.045 6.702 3.858", "In 4.428 10.313 2.211", "Sn 7.535 9.534 9.801", "Sn 9.231 6.400 9.138", "Sn 6.244 3.802 8.539", "Sn 7.605 1.870 5.800", "Sn 7.236 9.039 6.393", "Sn 7.867 10.538 2.833", "Sn 0.147 11.062 5.889", "Sn 4.488 9.536 8.840", "Sn 2.512 5.361 5.127", "Sn 0.738 4.950 0.845", "O 6.458 5.379 7.240", "O 9.374 0.676 5.604", "O 11.944 2.799 7.411", "O 3.369 1.628 11.006", "O 7.557 10.547 5.002", "O 6.960 0.878 4.182", "O 5.624 8.214 5.643", "O 5.447 5.828 2.127", "O 10.605 8.216 0.644", "O 7.810 2.691 7.693", "O 8.468 7.543 5.760", "O 5.032 8.547 1.046", "O 0.876 4.396 5.883", "O 7.176 3.332 12.523", "O 6.541 2.269 10.010", "O 2.993 9.739 10.160", "O 1.995 8.955 0.508", "O 7.917 10.167 0.828", "O 10.713 7.763 8.396", "O 8.795 9.704 7.420", "O 7.243 5.757 4.094", "O 11.643 1.156 11.603", "O 1.428 6.210 3.708", "O 10.439 8.413 3.957", "O 3.700 8.527 3.392", "O 4.239 0.602 5.729", "O 1.462 3.513 2.081", "O 1.731 11.959 11.481", "O 10.944 10.414 6.487", "O 2.045 4.335 9.334", "O 3.456 3.639 4.248", "O 3.981 3.696 0.246", "O 4.726 2.493 8.136", "O 8.861 12.632 8.692", "O 7.286 8.527 2.903", "O 1.136 6.759 8.668", "O 3.914 10.901 0.129", "O 0.079 8.180 2.410", "O 0.702 2.134 9.796", "O 7.955 8.413 11.484", "O 10.043 3.917 12.195", "O 10.084 2.502 9.594", "O 6.288 6.226 12.287", "O 5.585 8.933 10.483", "O 4.712 12.004 9.153", "O 10.182 5.741 4.280", "O 8.513 6.456 1.369", "O 8.713 1.243 11.616", "O 0.902 9.295 5.191", "O 2.169 1.916 7.136", "O 12.036 7.047 5.967", "O 11.690 5.279 1.917", "O 12.293 0.282 6.442", "O 11.713 4.953 9.415", "O 11.732 11.828 9.405", "O 9.560 5.302 7.500", "O 12.300 10.588 0.999", "O 0.863 0.578 1.015", "O 10.848 1.183 1.945", "O 5.027 4.913 9.752", "O 3.701 6.886 11.275", "O 3.488 4.793 6.837", "O 4.462 5.999 4.649", "O 6.348 9.881 8.065", "O 11.556 2.343 4.163", "O 10.147 6.678 10.867", "O 1.829 12.364 8.790", "O 0.440 9.839 7.931", "O 3.589 10.141 7.218", "O 7.827 4.920 9.718", "O 12.130 11.587 4.005", "O 8.010 0.559 1.533", "O 8.987 3.414 5.476", "O 7.066 11.406 10.536", "O 0.546 3.474 12.194", "O 6.029 3.141 5.601", "O 9.489 9.965 10.038", "O 8.756 3.594 2.264", "O 12.452 9.048 10.683", "O 4.407 10.849 4.419", "O 6.144 11.468 2.569", "O 4.448 7.458 8.566", "O 2.473 11.003 2.663", "O 4.005 0.950 2.493", "O 6.941 0.114 6.848", "O 2.052 11.618 5.701", "O 5.635 0.539 12.444", "O 7.600 7.586 8.945", "O 9.726 11.148 2.988", "O 2.374 6.074 1.106", "O 2.731 7.364 6.094", "O 1.492 1.434 4.079", "O 12.576 6.393 12.194", "O 5.773 3.135 2.317", "O 9.870 11.608 12.146"], "greatest_shear_stress_from_being_held_cubic_GPa": 1.4}, "network_in_r²SCAN": {"percent_of_atoms_by_their_number_of_bonds": {"In": {"4": 2, "5": 36, "6": 58, "7": 4}, "Sn": {"5": 40, "6": 60}, "O": {"3": 44, "4": 56}}, "bonds'_quartiles_Å": {"In–O": [2.109, 2.166, 2.243], "Sn–O": [2.022, 2.058, 2.117]}, "percent_of_linked_polyhedra_that_share": {"a corner": 70, "an edge": 28, "a face": 2}, "radius_of_a_cell's_widest_void_to_the_nuclei_Å": 2.3, "Bragg_strength": 0.27, "percent_of_crystal-like_atoms": 13, "mean_Bader_charges_e": {"In": 1.94, "Sn": 2.52, "O": -1.29}}, "edge_states_in_HSE06": {"highest_filled": {"atoms_that_it_is_spread_over": 16, "percent_on": {"In": 5, "Sn": 1, "O": 95}}, "lowest_empty": {"atoms_that_it_is_spread_over": 143, "percent_on": {"In": 39, "Sn": 8, "O": 53}}}, "warnings_on_these_values": ["permittivities: soft_polar_mode", "DD-PBE0's ε∞: coarse_field_mesh"], "values": {"gap, in eV": {"r²SCAN": 1.1, "TASK": 1.98, "HSE06": 2.04, "HISS": 2.99, "DD-PBE0": 2.65, "DD-RSH-CAM": 3.36}, "valence edge against a reference at the O atoms, in eV": {"r²SCAN": -10.5, "TASK": -11.04, "HSE06": -11.2, "HISS": -12.25, "DD-PBE0": -11.56, "DD-RSH-CAM": -12.29}, "conduction edge against a reference at the O atoms, in eV": {"r²SCAN": -9.39, "TASK": -9.06, "HSE06": -9.16, "HISS": -9.26, "DD-PBE0": -8.91, "DD-RSH-CAM": -8.93}, "electron's effective mass, in m₀": {"r²SCAN": 0.188, "TASK": 0.234, "HSE06": 0.209}, "optical permittivity ε∞": {"r²SCAN": 4.58, "DD-PBE0": 4.13}, "ions' part of the static permittivity": {"r²SCAN": 12.6}, "density, in g/cm³": {"r²SCAN": 6.91}, "mean In–O bond, in Å": {"r²SCAN": 2.192}, "mean Sn–O bond, in Å": {"r²SCAN": 2.078}, "mean number of bonds of In": {"r²SCAN": 5.64}, "mean number of bonds of Sn": {"r²SCAN": 5.6}, "mean number of bonds of O": {"r²SCAN": 3.56}}, "ageing_in_r²SCAN": {"trials": 640, "distinct_lower_forms_found,_summed_over_their_rounds": 5, "lower_forms_taken": 1, "each_cell's_fall_in_energy_eV": [0.65], "like_trials_afterwards_at_random_sites": 24, "falls_of_over_0.04_eV_in_those": []}, "note_on_the_runs": "A run of the ageing, or of its test, holds up to about 50 relaxations, of which only the longest gives the steps and atoms below. A figure in a warning there is one run's.", "run_times": ["anneals by molecular dynamics, and relaxations with a learned potential, and not DFT, 3 runs (155 atoms): 106 to 996 s each on one shared H100.", "r²SCAN relaxation of the atoms and the volume, in our DFT code, 2 runs (155 atoms): 18 to 119 s each on 16 vCPUs (AMD EPYC, Intel Xeon).", "rough r²SCAN relaxations that age the cell, in our DFT code, 214 runs (154 to 156 atoms): 150 to 3,164 s each on 8 vCPUs (AMD EPYC, Intel Xeon).", "r²SCAN relaxations of the ageing's lower forms, in our DFT code (155 atoms): 216 s on 16 vCPUs (Intel Xeon).", "permittivities by perturbation theory, in r²SCAN and then DD-PBE0, in our DFT code (155 atoms): 69 s on one H100.", "single points in r²SCAN, TASK, HSE06, HISS, DD-PBE0, DD-RSH-CAM, with the search for lower states, in our DFT code (155 atoms): 152 s on one H100.", "effective masses by perturbation theory, in r²SCAN, TASK and HSE06, in our DFT code (155 atoms): 26 s on one H100.", "r²SCAN relaxations that test the cell's ageing, in our DFT code (154 atoms): 1,908 s on 16 vCPUs (AMD EPYC)."]}